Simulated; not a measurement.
{"formula": "Na2AgNbS4", "space_group": "I-42m", "property": "refractive index and optical absorption", "method": {"name": "r²SCAN by independent particles, moved to HSE06's gap, without excitons, local fields, phonons or spin–orbit coupling", "program": "dft", "known_error": "In our tests on 54 crystals with direct gaps over 1.2 eV, it missed the refractive index measured below the gap by 3% on average, while Abbe numbers were about a quarter too high, and absorption near the edge was often only half the measured."}, "notes": ["The onsets share the error of HSE06's gap. In our tests on nine compounds of Cu with an early transition metal, HSE06 was usually too wide, by 0.3 eV on average, and in two such oxides of Ag it was within 0.25.", "Coordinates of k are in the reciprocal axes of the conventional cell.", "The remaining notes are on the crystal's structure and ground state.", "r²SCAN puts Cu's and Ag's filled d levels too high, so such a compound's gap is typically 0.6 to 1.1 eV too narrow, and can close."], "structure": {"cell": {"a": 7.325, "c": 6.417}, "sites": [["Na", "4c", 0, 0.5, 0], ["Ag", "2a", 0, 0, 0], ["Nb", "2b", 0, 0, 0.5], ["S", "8i", 0.1793, 0.1793, 0.2892]], "relaxed_in": "r²SCAN", "starting_structure": "a calculated one from the Alexandria database"}, "values": {"refractive_index_at_long_wavelengths": 2.51, "electronic_permittivity": 6.28, "refractive_index_at_589_nm": 2.79, "refractive_index_at_589_nm_by_polarisation": {"across c": 2.76, "along c": 2.85}, "birefringence_at_long_wavelengths": 0.141, "birefringence_at_589_nm": 0.089, "abbe_number": null, "onset_of_direct_absorption_at_1_per_μm_eV": 2.44, "onset_above_band_gap_eV": 0.19, "onset_of_direct_absorption_at_10_per_μm_eV": 2.64, "direct_absorption_at_589_nm_per_μm": 0, "efficiency_of_an_ideal_solar_cell_0.5_μm_thick_by_direct_absorption_percent": 13.2}, "ground_state": {"method": "r²SCAN", "program": "dft", "energy_above_hull_meV_per_atom": 40, "magnetic_order": "none"}, "notes_on_the_results": {"notes": ["Every transition is moved up by 0.63 eV, which makes the least direct gap 2.25 eV, as in HSE06. That is also its band gap.", "The transition across r²SCAN's least direct gap, at the zone-boundary point k = (1, 0, 0), is weak: its Kane energy 2|p|²/m is 0.04 eV, as a mean over polarisations (0.06 across c and 0.00 along c). That is summed over the 2 transitions within about 0.03 eV of the lowest. The first transition at that point whose mean Kane energy is 1 eV or more lies 0.20 eV higher.", "Some polarisation reaches 1 per μm at 2.43 eV, and at 2.71 eV all of them do, a spread of 0.28 eV. By axis, it is first reached at 2.43 eV across c and 2.71 eV along c.", "Up to 9 eV, the mean ε₂, smoothed by 0.1 eV, has peaks of 7.8 at 5.4 eV and 4.6 at 7.8 eV.", "The mean index rises by 0.4622 from 656 to 486 nm, for an Abbe number of 3.9, which doesn't count, since the crystal absorbs at or near those wavelengths.", "Sunlight (AM1.5G) offers 9.7 mA/cm² above the band gap of 2.25 eV, of which a film 500 nm thick on a mirror, with no reflection at its front, absorbs 7.4. With only the radiative loss of a perfect absorber with that gap, a film's efficiency would be 13.2%."]}, "run_times": {"this_property": ["HSE06 single point (8 atoms, 4×4×4 k-mesh): 25 s on 16 vCPUs (Intel Xeon).", "r²SCAN single point with independent-particle optics (8 atoms, 5×5×5 k-mesh, 76 bands, k·p interpolation between the k-points): 40 s on 4 vCPUs (Intel Xeon).", "r²SCAN single point with independent-particle optics (8 atoms, 5×5×5 k-mesh, 1 k-point for the optics, 19 empty bands): 22 s on 4 vCPUs (Intel Xeon).", "Together these used 11 vCPU-minutes."]}}